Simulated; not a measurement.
{"formula": "LaRu4P4", "space_group": "P4/mmm", "property": "relaxed structure and formation energy", "method": {"name": "r²SCAN", "program": "dft", "known_error": "On compounds other than oxides and halides in our tests, it missed measured formation enthalpies by 0.06 eV per atom and volumes by 1.6% on average. Its competing phases and elements may have used any of our builds. Put on one zero, their energies agreed within 0.13 meV per atom in nine of ten, but about one magnetic run in fifty ended in another state."}, "notes": ["A learned potential took the relaxation's first steps, and DFT finished it. No distortion of lower symmetry was looked for, except any that an order of spins or orbitals brings, so the crystal may be unstable against one.", "The hull is built from a list of measured and predicted phases of these elements, in the same method. Most of those were relaxed by a learned potential and then loosely by DFT, which in a few left the potential's cell as it was.", "In our tests the cohesive energies of 22 transition metals missed by 0.4 eV per atom on average, and a compound carries its elements' errors in proportion.", "The states at the Fermi level are averaged over about 0.1 eV.", "A label such as P1 counts that element's sites, in the structure's order.", "The formation energy is relative to double hcp La, hcp Ru and black P (measured enthalpies usually start from red P or else from white P, which lies higher).", "Our list of phases has no other structure of this formula, so none was compared."], "structure": {"cell": {"a": 4.018, "c": 9.989}, "sites": [["La", "1a", 0, 0, 0], ["Ru", "4i", 0, 0.5, 0.2743], ["P", "2g", 0, 0, 0.3877], ["P", "2h", 0.5, 0.5, 0.1641]], "relaxed_in": "r²SCAN", "before_relaxation": {"source": "a calculated one from the Open Quantum Materials Database", "space_group": "P4/mmm", "cell": {"a": 4.046, "c": 9.963}, "sites": [["La", "1a", 0, 0, 0], ["Ru", "4i", 0, 0.5, 0.2701], ["P", "2g", 0, 0, 0.3861], ["P", "2h", 0.5, 0.5, 0.1578]]}}, "values": {"formation_energy_eV_per_atom": -0.868, "energy_above_hull_meV_per_atom": 55, "cohesive_energy_eV_per_atom": 5.61, "band_gap_eV": 0.0, "states_at_fermi_level_per_eV_per_atom": 0.44, "unenhanced_sommerfeld_coefficient_mJ_per_K2_per_mol_of_atoms": 1.03, "density_g_per_cm3": 6.87, "volume_Å3_per_atom": 17.91, "magnetic_order": "none", "dimensions_of_bonding": 3, "is_polar": false, "nearest_neighbours_Å": {"P–P": 2.24, "Ru–P": 2.29, "La–P": 3.28}, "neighbours": {"La": "8 P at 3.28 Å, 8 Ru at 3.40 Å and 4 La at 4.02 Å [LaP₈ cube; 2 more P at 3.87 Å]", "Ru": "4 P (2 at 2.29 and 2 at 2.31 Å), 4 Ru at 2.84 Å and 2 La at 3.40 Å [RuP₄ tetrahedron, angles 104 to 123°]", "P1": "1 P at 2.24 Å and 4 Ru at 2.31 Å", "P2": "4 Ru at 2.29 Å and 4 La at 3.28 Å"}, "lowest_mixture_of_other_formulas": [{"formula": "LaRu2P2", "space_group": "I4/mmm", "share_of_atoms": 0.556, "formation_energy_eV_per_atom": -1.155, "structure_is_from": "the Materials Project"}, {"formula": "RuP", "space_group": "Pnma", "share_of_atoms": 0.444, "formation_energy_eV_per_atom": -0.631, "structure_is_from": "the Materials Project"}], "energy_above_that_mixture_meV_per_atom": 55}, "notes_on_the_results": {"notes": ["Through its 8 P, La shares faces with 4 La, edges with 4 La and 8 Ru, and corners with 16 Ru. Through its 4 P, Ru shares edges with 2 La and 4 Ru, and corners with 4 La and 4 Ru (Ru–P–Ru 121 to 123°).", "No lower state came from starting with parallel spins."]}, "run_times": {"relaxation_and_ground_state": ["The learned potential PET-MAD, first guess at the structure, which DFT may not use (9 atoms): 12 s on 4 vCPUs (AMD EPYC).", "r²SCAN single point, 5 runs (9 atoms): from 7 s (196 k-points, light settings) to 13 s (576 k-points) on 4 vCPUs (AMD EPYC), summing to 50 s.", "r²SCAN relaxation (9 atoms, 256 k-points, 5 steps): 16 s on 4 vCPUs (AMD EPYC).", "r²SCAN single point with band energies (9 atoms, 294 k-points, bands at 148 k-points): 6 s on 16 vCPUs (AMD EPYC).", "Together these used 6.8 vCPU-minutes."]}}